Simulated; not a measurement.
{"formula": "ZnSeO3", "space_group": "Pnma", "property": "point defect", "of": {"defect": "C on O's site", "site": ["O", "8d", 0.1878, 0.0777, 0.3679]}, "method": {"name": "HSE06 supercell at one k-point, with the atoms held where r²SCAN left them after a search in PBEsol, and corrected for its size", "program": "VASP 6.6.1, with our DFT code for the band gap and the permittivities, and pydefect 0.10.1 for the correction"}, "notes": ["The remaining notes are on the crystal's structure and ground state.", "A real form can lie above another if it is made at high pressure or temperature. DFT can also misrank two forms, as r²SCAN puts rutile above anatase, and hcp Co above bcc.", "The gap in r²SCAN is typically 20 to 30% too narrow, by our tests."], "caution": "Some of these results are doubtful; see the notes after them.", "structure": {"cell": {"a": 5.929, "b": 7.661, "c": 5.046}, "sites": [["Zn", "4a", 0, 0, 0], ["Se", "4c", 0.0271, 0.25, 0.484], ["O", "4c", 0.0743, 0.25, 0.8203], ["O", "8d", 0.1878, 0.0777, 0.3679]], "relaxed_in": "r²SCAN", "starting_structure": "a calculated one from the Materials Project"}, "values": {"host_band_gap_eV": 5.18, "stable_charges": [4, 2, 0, -1, -2], "further_charges_may_be_stable": true, "transition_levels": [{"charges": "+4/+2", "above_valence_band_eV": 1.6, "below_conduction_band_eV": 3.58}, {"charges": "+2/0", "above_valence_band_eV": 2.25, "below_conduction_band_eV": 2.93}, {"charges": "0/-1", "above_valence_band_eV": 2.59, "below_conduction_band_eV": 2.58}, {"charges": "-1/-2", "above_valence_band_eV": 2.83, "below_conduction_band_eV": 2.35}]}, "ground_state": {"method": "r²SCAN", "program": "our DFT code", "energy_above_hull_meV_per_atom": 44, "magnetic_order": "none"}, "notes_on_the_results": {"notes": ["Charges from +4 to −2 were calculated, in a supercell of 80 atoms whose images lie 10.1 Å apart. There, at one mean-value k-point, away from Γ, VASP relaxed 22 defect structures with PBEsol, and then, with r²SCAN, the best at each charge that the defect held. A relaxation stops, often at its first step in the second functional, once it is predicted to gain under 4 meV more in the first or 8 meV in the second, and that gain is counted. One that runs out of steps may have up to 50 meV left. The size correction (after Kumagai and Oba) uses a static permittivity of 10 to 21 by axis. Of two sites it is on the one that is lowest at a charge of −2, by 0.49 eV in PBEsol. Its other charges were started only there, and on another site its levels may differ.", "VASP then ran HSE06 on eight of the defect's structures and on the perfect cell, with the atoms held. Those are the states that were stable in r²SCAN or might become so, and the hybrid hasn't tested any other charge. The valence-band top is the perfect cell's highest level, moved by r²SCAN's step from its k-point to the true top, and the gap of 5.2 eV is HSE06's by our DFT code.", "As the Fermi level rises through the gap, the defect's charge goes from +4 to +2, then 0, then −1, then −2. (+4/+2) lies 1.60 eV above the valence-band top and 3.58 eV below the conduction-band bottom. It takes more than one electron at once (negative U), and there the charge +3 lies 0.14 eV higher. (+2/0) lies 2.25 eV above the valence-band top and 2.93 eV below the conduction-band bottom. It takes more than one electron at once (negative U), and there the charge +1 lies 0.15 eV higher. (0/−1) lies 2.59 eV above the valence-band top and 2.58 eV below the conduction-band bottom. (−1/−2) lies 2.83 eV above the valence-band top and 2.35 eV below the conduction-band bottom.", "Counting from the valence-band top, the study from r²SCAN's energies, in the same gap, has (+4/+2) at 1.54 eV; (+2/0) at 2.18 eV; (0/−1) at 2.27 eV; (−1/−2) at 2.78 eV.", "At a charge of −2, it has 2 Se at 1.85 to 2.00 Å and 2 Zn at 2.02 to 2.11 Å, where O had 1 Se at 1.73 Å and 2 Zn at 2.06 to 2.25 Å, and lies 0.3 Å off the site. At a charge of −1, with one unpaired electron and 65% of the atoms' spin on one C, it has 1 Se at 1.81 Å and 2 Zn at 1.98 to 2.04 Å, where O had 1 Se at 1.73 Å and 1 Zn at 2.06 Å. At a charge of 0, it has 1 O at 1.53 Å, 1 Se at 1.88 Å and 1 Zn at 2.07 Å, where O had 1 Se at 1.73 Å and 1 Zn at 2.06 Å, and lies 0.5 Å off the site, and one O atom has moved 0.9 Å towards the defect's site. At a charge of +2, it has 1 O at 1.24 Å, where O had 1 Se at 1.73 Å and 1 Zn at 2.06 Å (of which 1 Zn is now 3.28 Å away and 1 Se is now 2.02 Å away), and lies 1.1 Å off the site, and one O atom has moved 0.9 Å towards the defect's site. At a charge of +4, it has 1 O at 1.16 Å, where O had 1 Se at 1.73 Å and 1 Zn at 2.06 Å (of which 1 Zn is now 3.36 Å away and 1 Se is now 2.44 Å away), and lies 1.3 Å off the site, and 2 Se atoms have moved 0.9 Å off their sites.", "At a charge of +3, HSE06 leaves a force of 1.4 eV/Å, net of any in the perfect cell, on an atom of a localised state that misses being stable by 0.14 eV, so that state might gain up to some tenths of an eV by relaxing.", "No charge more positive than +4 was calculated, though it may reach one, so a level may be missing. Only the nearest neighbours are listed, so longer bonds may be left out.", "HSE06 often makes so wide a gap too narrow, by a few tenths of an eV or, in the widest, by over 2 eV, so levels may lie further from one edge or both than is given, and one just inside the true gap may be missed.", "The remaining notes are on the crystal's structure and ground state.", "The crystal lies 44 meV per atom above another structure of this formula, a measured one (COD 9017370) in space group Pbca."], "on_the_method": {"known_error": "Only two deep acceptors' levels were checked, which were 0.06 and 0.13 eV deeper than measured."}}, "run_times": {"this_property": ["Our DFT code, r²SCAN single point (20 atoms, 54 k-points): 9 s on 4 vCPUs (Intel Xeon 6975P-C).", "Our DFT code, HSE06 single point with band energies (20 atoms, 24 k-points, bands at 3 k-points): 77 s on 16 vCPUs (Intel Xeon).", "Our DFT code, r²SCAN single point with band energies (20 atoms, 96 k-points, bands at 4 k-points): 12 s on 4 vCPUs (Intel Xeon).", "Our DFT code, r²SCAN DFPT Γ-point phonons, permittivity and Born charges with their ground state (20 atoms, 54 k-points, further k-points of its own for the field's response): 56 s on 16 vCPUs (AMD EPYC).", "pydefect, finite-size charge corrections, 37 runs: 2 to 4 s each on 4 vCPUs (AMD EPYC), summing to 88 s.", "Its runs, timed or not, include those on the perfect crystal, and the semilocal search for the defect's structures."]}}